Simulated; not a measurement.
{"formula": "CsSbF6", "space_group": "R-3", "property": "band gap under pressure", "method": {"name": "r²SCAN, from cells of slightly less and more volume with the shape and atoms relaxed, at 0 K", "program": "dft", "known_error": "In our tests of r²SCAN on nine mostly stiff crystals without moments, the gap's dE/d ln V was on average 1.0 eV from the measured one and its dE/dP 7 meV per GPa, though a soft crystal's error per GPa can be many times that."}, "notes": ["The slopes leave out spin–orbit coupling, which can change them.", "The remaining notes are on the crystal's structure and ground state.", "The gap of a halide in r²SCAN is typically 25 to 35% too narrow, by our tests."], "caution": "Some of these results are doubtful; see the notes after them.", "structure": {"cell": {"a": 7.867, "c": 8.088}, "sites": [["Cs", "3a", 0, 0, 0], ["Sb", "3b", 0, 0, 0.5], ["F", "18f", 0.051, 0.2156, 0.6376]], "relaxed_in": "r²SCAN", "starting_structure": "a measured one from the Crystallography Open Database"}, "values": {"gap_slope_with_pressure_meV_per_GPa": 16.0, "gap_slope_with_log_volume_eV": -0.23, "least_direct_gap_slope_with_log_volume_eV": -1.44, "hydrostatic_bulk_modulus_GPa": 14.6}, "ground_state": {"method": "r²SCAN", "program": "dft", "energy_above_hull_meV_per_atom": 0, "band_gap_eV": 6.39, "band_gap_with_spin_orbit_eV": 6.39, "magnetic_order": "none"}, "notes_on_the_results": {"notes": ["With 2% less and more volume (steps of 0.02 in ln V), and the shape and atoms relaxed, the pressure changes by +0.32 and −0.26 GPa, which is a bulk modulus of 14.6 GPa. Each 1% of volume changes a by 0.32% and c by 0.36%.", "The r²SCAN gap changes by +5 meV when squeezed and by −4 meV when stretched, so dE/d ln V is −0.23 eV and dE/dP is 16.0 meV per GPa.", "The least direct gap changes by +30 meV when squeezed and by −27 meV when stretched, so its dE/d ln V is −1.44 eV and its dE/dP is 98.3 meV per GPa.", "A slope of under 1 eV in the volume is within the method's error, so even its sign is unsure."]}, "run_times": {"this_property": ["r²SCAN relaxation in a fixed cell, 5 runs (8 atoms, 275 k-points): from 5 s (1 step) to 9 s (3 steps) on 16 vCPUs (AMD EPYC), summing to 36 s.", "r²SCAN single point with band energies, 3 runs (8 atoms, 81 k-points, bands at 27 k-points): 7 to 8 s each on 4 vCPUs (AMD EPYC), summing to 23 s.", "Together these used 11 vCPU-minutes."]}}